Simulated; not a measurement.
{"formula": "MgS", "space_group": "R3m", "property": "point defect", "of": {"defect": "O on S's site", "site": ["S", "3a", 0, 0, 0.5282]}, "method": {"name": "DD-RSH-CAM supercell at one k-point, with the atoms held where r²SCAN left them after a search in PBEsol, and corrected for its size", "program": "VASP 6.6.1, with our DFT code for the band gap and the permittivities, and pydefect 0.10.1 for the correction"}, "notes": ["The remaining notes are on the crystal's structure and ground state.", "The gap in r²SCAN is typically 20 to 30% too narrow, by our tests."], "caution": "Some of these results are doubtful; see the notes after them.", "structure": {"cell": {"a": 4.019, "c": 29.198}, "sites": [["Mg", "3a", 0, 0, 0], ["Mg", "3a", 0, 0, 0.2217], ["Mg", "3a", 0, 0, 0.4442], ["S", "3a", 0, 0, 0.084], ["S", "3a", 0, 0, 0.306], ["S", "3a", 0, 0, 0.5282]], "relaxed_in": "r²SCAN", "starting_structure": "a calculated one from the Alexandria database"}, "values": {"host_band_gap_eV": 5.6, "stable_charges": null, "transition_levels": [{"charges": "+2/0", "above_valence_band_eV": null, "below_conduction_band_eV": null}]}, "ground_state": {"method": "r²SCAN", "program": "our DFT code", "energy_above_hull_meV_per_atom": 26, "magnetic_order": "none"}, "notes_on_the_results": {"notes": ["Charges from +2 to −2 were calculated, in a supercell of 48 atoms whose images lie 10.6 Å apart. There, at one mean-value k-point, away from Γ, VASP relaxed 19 defect structures with PBEsol, and then, with r²SCAN, the best at each charge that the defect held. A relaxation stops, often at its first step in the second functional, once it is predicted to gain under 4 meV more in the first or 8 meV in the second, and that gain is counted. One that runs out of steps may have up to 50 meV left. The size correction (after Kumagai and Oba) uses a static permittivity of 6.2 to 6.5 by axis. Of three sites it is on the one that is lowest at a charge of 0, by 0.00 and 0.07 eV in PBEsol. Its other charges were started only there, and on another site its levels may differ.", "VASP then ran DD-RSH-CAM on five of the defect's structures and on the perfect cell, with the atoms held. Those are the states that were stable in r²SCAN or might become so, and the hybrid hasn't tested any other charge. The valence-band top is the perfect cell's highest level, moved by r²SCAN's step from its k-point to the true top, and the gap of 5.6 eV is DD-RSH-CAM's by our DFT code. DD-RSH-CAM's share of exact exchange falls from 100% at short range to 27% at long range, which is the inverse of the crystal's electronic permittivity, and is half way between at 0.4 Å.", "The study in r²SCAN has these doubts. A hole traps itself beside it by 0.30 eV, and in the perfect crystal by 0.32 eV, so the defect hardly binds it, and the energy and levels at a charge of +1 aren't counted. The hybrid ran only on its structures, so a level beside a charge of +1 isn't settled here either.", "As the Fermi level rises through the gap, the defect's charge seems to go from +2 to 0. (+2/0) isn't settled, and came out 0.62 eV above the valence-band top and 4.98 eV below the conduction-band bottom. It takes more than one electron at once (negative U), and there the charge +1 lies 0.24 eV higher. No negative state was found to be stable in the gap (though the crossing (0/−1) lies only 0.02 eV inside the conduction band).", "Counting from the valence-band top, the study from r²SCAN's energies, in HSE06's gap of 4.5 eV, has (+1/0) at 0.30 eV. That puts (+1/0) 4.23 eV below HSE06's conduction-band bottom. That study's energy at a charge of +1 isn't plain r²SCAN's, whose self-interaction tends to spread a carrier. The trapped hole's energy is taken from its orbital, as calculated in the same structure without that carrier. Not all of that study's levels are settled.", "At a charge of 0, it has 4 Mg at 2.08 Å, where S had 4 Mg at 2.45 Å. At a charge of +2, it has 1 S at 1.73 Å and 2 Mg at 1.95 to 2.10 Å, where S had 4 Mg at 2.45 Å (of which 2 Mg are now 4.62 Å away), and lies 2.1 Å off the site.", "At a charge of +2, DD-RSH-CAM leaves a force of 1.4 eV/Å, net of any in the perfect cell, on an atom, so that state might gain up to some tenths of an eV by relaxing.", "At a charge of +2 it has moved so far that it is really an interstitial beside a vacancy. An electron that might trap itself beside it wasn't sought. Only the nearest neighbours are listed, so longer bonds may be left out.", "The remaining notes are on the crystal's structure and ground state.", "The crystal lies 26 meV per atom above another structure of this formula, a measured one (COD 9008672) in space group Fm-3m."], "on_the_method": {"known_error": "This sort of defect wasn't checked systematically, but donors' levels deeper than 0.1 eV were 0.4 eV from measured ones on average, and anion vacancies' 0.2 eV."}}, "run_times": {"this_property": ["Our DFT code, r²SCAN DFPT permittivity and Born charges with their ground state (6 atoms, 100 k-points, further k-points of its own for the field's response): 22 s on 4 vCPUs (AMD EPYC).", "Our DFT code, RPA@r²SCAN dielectric matrix at one q-point with its ground state (6 atoms, 4 k-points, 1,222 empty bands, 150 eV screening cutoff): 11 s on 16 vCPUs (AMD EPYC).", "Our DFT code, DD-RSH-CAM single point (6 atoms, 49 k-points): 18 s on 16 vCPUs (AMD EPYC).", "Our DFT code, DD-RSH-CAM's screened stand-in single point with band energies (6 atoms, 49 k-points, bands at 1 k-point): 23 s on 16 vCPUs (AMD EPYC).", "Our DFT code, r²SCAN single point (6 atoms, 100 k-points): 4 s on 4 vCPUs (AMD EPYC).", "Our DFT code, HSE06 single point with band energies (6 atoms, 49 k-points, bands at 1 k-point): 17 s on 16 vCPUs (AMD EPYC).", "Our DFT code, r²SCAN single point with band energies (6 atoms, 147 k-points, bands at 4 k-points): 5 s on 4 vCPUs (AMD EPYC).", "Our DFT code, r²SCAN DFPT Γ-point phonons, permittivity and Born charges with their ground state (6 atoms, 100 k-points, further k-points of its own for the field's response): 11 s on 16 vCPUs (AMD EPYC).", "pydefect, finite-size charge corrections, 27 runs: 2 to 4 s each on 4 vCPUs (AMD EPYC), summing to 65 s.", "Its runs, timed or not, include those on the perfect crystal, and the semilocal search for the defect's structures."]}}